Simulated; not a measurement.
{"formula": "SrCr6S8", "space_group": "R-3", "property": "Bader charges", "method": {"name": "r²SCAN, with Bader's analysis of the density", "program": "our DFT code", "known_error": "In our tests on over 100 crystals, our DFT code's and VASP's mean charges of an element differed by 0.01 e in the median, and by about 0.3 e at most, in perchlorates, where our DFT code's match a calculation with all the electrons."}, "notes": ["Sites are numbered by element in the order of the structure's list, and are given only where an element's atoms differ by 0.05 e or more.", "A range is over the atoms of one site, which the magnetic order or its distortion makes unlike.", "A Bader charge is not an oxidation state: in a salt it's usually smaller, and in an alloy it also counts how the atoms share the space.", "Our own script averages the atoms' charges, and gives any maximum of the density on a bond between two like atoms of a non-metal or metalloid to those atoms.", "Electrons between the atoms, as in an electride, count as an atom's unless the density has a maximum there.", "The remaining notes are on the crystal's structure and ground state.", "r²SCAN can give a metal moments that are too large, or that the real one lacks, and can choose the wrong order.", "r²SCAN's large moments on Cr made several metals' volumes over 5% too large in our tests.", "r²SCAN puts the magnetic metals Cr, Fe and Co too low in energy beside many of their compounds, so this crystal's energy above the hull may be too high."], "caution": "The crystal's structure or ground state is in some doubt; see the notes after the results.", "values": {"mean_charges_e": {"Sr": 1.61, "Cr": 1.19, "S": -1.09}, "charges_of_unlike_sites_e": {"Cr": {"from": 1.13, "to": 1.23}, "S1": -1.03, "S2": -1.11}, "mean_basin_volumes_Å3": {"Sr": 19.4, "Cr": 10.7, "S": 25.0}}, "structure": {"cell": {"a": 9.285, "c": 11.37}, "sites": [["Sr", "3a", 0, 0, 0], ["Cr", "18f", 0.018, 0.1924, 0.3947], ["S", "6c", 0, 0, 0.2558], ["S", "18f", 0.0212, 0.388, 0.2511]], "relaxed_in": "r²SCAN", "starting_structure": "a calculated one from the Alexandria database"}, "ground_state": {"method": "r²SCAN", "program": "our DFT code", "energy_above_hull_meV_per_atom": 29, "magnetic_order": "antiferromagnetic"}, "notes_on_the_results": {"notes": ["The remaining notes are on the crystal's structure and ground state.", "In its magnetic order, a distortion strains the crystal by up to 0.8% and shifts atoms by up to 0.06 Å, which is averaged out in the structure that is given.", "The ground state's bands, in r²SCAN, touch or overlap only slightly, and that functional can close a real gap."]}, "run_times": {"this_property": ["Our DFT code, r²SCAN single point with Bader charges (30 atoms, 210 k-points, spin-polarised): 2.8 min on 16 vCPUs (AMD EPYC)."]}}